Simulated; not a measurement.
{"formula": "BaVMoO6", "space_group": "C2", "property": "relaxed structure and formation energy", "method": {"name": "r²SCAN+U (U = 1 eV on V and 2.7 eV on Mo)", "program": "dft", "known_error": "On oxides and halides with a U in our tests, it missed measured formation enthalpies by 0.03 eV per atom and volumes by 1% on average. Its competing phases and elements may have used any of our builds. Put on one zero, their energies agreed within 0.13 meV per atom in nine of ten, but about one magnetic run in fifty ended in another state."}, "notes": ["A learned potential took the relaxation's first steps, and DFT finished it. No distortion of lower symmetry was looked for, except any that an order of spins or orbitals brings, so the crystal may be unstable against one.", "The hull is built from a list of measured and predicted phases of these elements, in the same method. Most of those were relaxed by a learned potential and then loosely by DFT, which in a few left the potential's cell as it was.", "The energies of the metals with a U, and of O₂, F₂ and Cl₂, each have a shift that is fitted to measured formation enthalpies.", "A label such as O1 counts that element's sites, in the structure's order.", "The formation energy is relative to bcc Ba, V's fitted energy, Mo's fitted energy and O₂'s fitted energy.", "Our list of phases has no other structure of this formula, so none was compared.", "In our tests on six oxides and oxyhalides of Ti or V with one d electron, the gap in r²SCAN with a U was 0.1 to 0.7 eV too narrow in three, but about 0.8 too wide in the three whose measured gaps are only 0.1 to 0.2 eV.", "r²SCAN+U can choose the wrong magnetic order, or give one to a crystal that really has none.", "A U can give moments to a compound with one d electron that really has none, as it does the metal SrVO₃, and VO₂, whose ions really pair."], "caution": "Some of these results are doubtful; see the notes after them.", "structure": {"cell": {"a": 5.072, "b": 9.17, "c": 5.65, "beta": 92.17}, "sites": [["Ba", "2a", 0, 0, 0], ["V", "2b", 0, 0.3418, 0.5], ["Mo", "2b", 0, 0.6654, 0.5], ["O", "4c", 0.109, 0.5036, 0.3135], ["O", "4c", 0.2091, 0.2042, 0.2986], ["O", "4c", 0.2083, 0.7986, 0.3056]], "relaxed_in": "r²SCAN+U (U = 1 eV on V and 2.7 eV on Mo)", "before_relaxation": {"source": "a calculated one from the Alexandria database", "space_group": "C2", "cell": {"a": 5.176, "b": 9.249, "c": 5.757, "beta": 91.5}, "sites": [["Ba", "2a", 0, 0, 0], ["V", "2b", 0, 0.3394, 0.5], ["Mo", "2b", 0, 0.665, 0.5], ["O", "4c", 0.1091, 0.5032, 0.3106], ["O", "4c", 0.2033, 0.1986, 0.3032], ["O", "4c", 0.2027, 0.8021, 0.3085]]}}, "values": {"formation_energy_eV_per_atom": -2.507, "energy_above_hull_meV_per_atom": 91, "band_gap_eV": 1.08, "gap_is_direct": false, "least_direct_gap_eV": 1.21, "density_g_per_cm3": 4.81, "volume_Å3_per_atom": 14.59, "magnetic_order": "ferromagnetic", "kind_of_order_is_decided_in_this_method": false, "net_moment_μB_per_formula_unit": 1.0, "dimensions_of_bonding": 3, "is_polar": true, "nearest_neighbours_Å": {"V–O": 1.85, "Mo–O": 1.86, "Ba–O": 2.71}, "neighbours": {"Ba": "6 O at 2.71 Å [BaO₆ octahedron, angles 82 to 98°; 6 more O at 3.50 to 3.59 Å]", "V": "6 O (2 at 1.85, 2 at 1.91 and 2 at 2.03 Å) [VO₆ octahedron, angles 77 to 105°]", "Mo": "6 O (2 at 1.86, 2 at 1.91 and 2 at 1.98 Å) [MoO₆ octahedron, angles 78 to 104°]", "O1": "1 V at 1.91 Å, 1 Mo at 1.91 Å (V–O–Mo 102°) and 1 Ba at 2.71 Å", "O2": "1 Mo at 1.86 Å, 1 V at 2.03 Å (Mo–O–V 101°) and 1 Ba at 2.71 Å", "O3": "1 V at 1.85 Å, 1 Mo at 1.98 Å (V–O–Mo 104°) and 1 Ba at 2.71 Å"}, "shortest_distances_of_other_pairs_Å": {"V–Mo": 2.97, "Ba–V": 4.0}, "lowest_mixture_of_other_formulas": [{"formula": "BaMoO4", "space_group": "I4_1/a", "share_of_atoms": 0.444, "formation_energy_eV_per_atom": -2.666, "structure_is_from": "the Materials Project"}, {"formula": "BaV3O8", "space_group": "P2_1/m", "share_of_atoms": 0.444, "formation_energy_eV_per_atom": -2.667, "structure_is_from": "the Materials Project"}, {"formula": "MoO2", "space_group": "P4_2/mnm", "share_of_atoms": 0.111, "formation_energy_eV_per_atom": -2.052, "structure_is_from": "the Materials Project"}], "energy_above_that_mixture_meV_per_atom": 91}, "notes_on_the_results": {"notes": ["Through its 6 O, Ba shares corners with 6 V and 6 Mo. Through its 6 O, V shares edges with 3 Mo, and corners with 6 Ba. Through its 6 O, Mo shares edges with 3 V, and corners with 6 Ba.", "The magnetic order is undecided, since the lowest states are too close to rank with confidence.", "The gap depends on the order: in r²SCAN+U and on the same k-points, another state, with opposed spins and no net moment, has a gap that is 0.07 eV wider.", "Occupations of the d shells' natural orbitals, out of 1 for each spin, with U = 2.7 eV on Mo and 1 eV on V: V, majority 0.96, 0.37, 0.30, 0.25, 0.20 and minority 0.32, 0.28, 0.20, 0.17, 0.11; Mo, majority 0.44, 0.41, 0.40 × 2, 0.34 and minority 0.42, 0.41, 0.38, 0.35, 0.31.", "The electrons with a U may settle in several states, and this is the lowest that a search found in this cell.", "The band gap is indirect, from a point near k = (0.24, 0, −0.29) to a point near k = (0.55, 0, 0.33). Both edges of the gap belong to the majority spin. The least direct gap within one spin lies at a point near k = (0.43, 0.04, 0.11). Here k is in the reciprocal axes of the conventional cell."]}, "run_times": {"relaxation_and_ground_state": ["The learned potential PET-OMat, first guess at the structure, which DFT may not use (9 atoms): 12 s on 4 vCPUs (AMD EPYC).", "r²SCAN+U single point, 13 runs: from 8 s (9 atoms, 72 k-points, light settings) to 28 s (18 atoms, 36 k-points, spin-polarised, light settings) on 4 vCPUs (AMD EPYC), summing to 3.7 min.", "r²SCAN+U single point, 7 runs (spin-polarised): from 12 s (9 atoms, 300 k-points) to 65 s (36 atoms, 80 k-points) on 16 vCPUs (AMD EPYC), summing to 2.8 min.", "r²SCAN+U search for the lowest filling of the orbitals, 2 runs (9 atoms, 3×3×3 k-mesh, spin-polarised, light settings): 12 to 26 s each on 4 vCPUs (AMD EPYC).", "r²SCAN+U relaxation (9 atoms, 72 k-points, spin-polarised, 10 steps): 20 s on 16 vCPUs (AMD EPYC).", "r²SCAN+U single point with band energies, 3 runs (9 atoms, 320 k-points, spin-polarised): from 15 s (bands at 54 k-points) to 22 s (bands at 153 k-points) on 16 vCPUs (AMD EPYC), summing to 55 s.", "Together these used 82 vCPU-minutes."]}}